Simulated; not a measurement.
{"formula": "ScRu2Sn", "space_group": "Fm-3m", "property": "optical response and colour of a metal", "method": {"name": "r²SCAN", "program": "dft", "known_error": "In our tests on 21 metals, its reflectance near 633 nm missed the measured one by 4 percentage points in the median, but by 19 to 28 in copper, TiN and AuAl₂, and in an earlier test by 38 in VN."}, "notes": ["The spectrum is that of independent particles, without local fields or spin–orbit coupling. The free electrons' damping isn't calculated, but taken as 0.1 eV. The transitions between bands are smeared by 0.1 eV, and their lifetimes, which would smooth peaks and dips, are left out.", "A reflectance is a flat surface's at normal incidence, and the colour is that of its mirror reflection in daylight. They and ε are means over polarisations. The film is free-standing and has that mean ε, and the sunlight is AM1.5G. The sphere is far smaller than the wavelength, and a value for a range is a mean over photon energy. The dip is the lowest clear local minimum from 390 to 750 nm, and its place is only rough.", "The lowest plasmon is taken as the first energy at which ε₁ rises through zero with an ε₂ under 2, or under 5 if that zero is sharp. The strongest peak of energy loss can lie far higher. Over 8 eV ε₁ often grazes zero, so the plasmon can be many eV wide, and another zero could have counted. Its energy hasn't been tested against measurement."], "structure": {"cell": {"a": 6.381}, "sites": [["Sc", "4a", 0, 0, 0], ["Ru", "8c", 0.25, 0.25, 0.25], ["Sn", "4b", 0.5, 0.5, 0.5]], "relaxed_in": "r²SCAN", "starting_structure": "a calculated one from the Materials Project"}, "values": {"unscreened_plasma_energy_of_free_electrons_eV": 3.91, "lowest_plasmon_eV": 14.31, "interband_onset_eV": null, "reflectance_percent": {"450 nm": 38, "550 nm": 52, "633 nm": 48, "650 nm": 47}, "permittivity_at_633_nm": {"ε1": 11, "ε2": 19}, "dip_in_reflectance": {"wavelength_nm": 480, "reflectance_percent": 31}, "interband_ε2": {"0.5 eV": 61, "0.75 eV": 31, "1 eV": 19, "1.25 eV": 7.3, "1.5 eV": 8.9, "2 eV": 20, "3 eV": 14, "5 eV": 11}, "colour_CIELAB": {"L*": 75, "a*": -1, "b*": 12, "C*": 12}, "sunlight_absorbed_by_an_opaque_piece_percent": 50, "daylight_through_a_10_nm_film_percent": 27, "absorption_of_a_small_sphere_in_water_um2_per_um3": {"400 to 700 nm": 11, "700 to 1350 nm": 7.8}, "mean_interband_ε2_from_800_to_2500_nm": 21}, "ground_state": {"method": "r²SCAN", "program": "dft", "energy_above_hull_meV_per_atom": 0, "magnetic_order": "none"}, "notes_on_the_results": {"notes": ["The mean ε₁ first rises through zero at 1.29 eV, but with an ε₂ of 7.9 that is too damped to count as a plasmon. The lowest zero that is sharp, or has little loss, is the plasmon at 14.31 eV.", "Up to 8 eV, the mean ε₂ of the transitions between bands has local peaks of 21 at 2.1 eV, 21 at 3.4 eV and 25 at 4.4 eV. It is already over 1 at 0.3 eV, the lowest energy that is looked at, so no onset is given. A clear window, in which it stays under 1 just above the plasmon, is looked for only where the plasmon lies under 5 eV.", "Between 0.5 and 5 eV, a small sphere of it in water absorbs with its most prominent peak at 2.44 eV, where its cross-section for each volume is 21 μm² per μm³ and ε is 1.6 + 9.8i. By 5 eV that cross-section has risen further, to 46. The sphere's plasmon needs ε₁ near −3.5 and a small ε₂."]}, "run_times": {"this_property": ["r²SCAN single point with independent-particle optics (4 atoms, 1,024 k-points, 65 bands, k·p interpolation between the k-points): 21 s on 4 vCPUs (AMD EPYC)."]}}